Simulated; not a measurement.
{"formula": "LaY2Bi2", "space_group": "P4/mbm", "property": "Bader charges", "method": {"name": "r²SCAN+rVV10, with Bader's analysis of the density", "program": "our DFT code", "known_error": "In our tests on over 100 crystals, our DFT code's and VASP's mean charges of an element differed by 0.01 e in the median, and by about 0.3 e at most, in perchlorates, where our DFT code's match a calculation with all the electrons."}, "notes": ["A Bader charge is not an oxidation state: in a salt it's usually smaller, and in an alloy it also counts how the atoms share the space.", "Our own script averages the atoms' charges, and gives any maximum of the density on a bond between two like atoms of a non-metal or metalloid to those atoms.", "Electrons between the atoms, as in an electride, count as an atom's unless the density has a maximum there.", "The values leave out spin–orbit coupling.", "The remaining notes are on the crystal's structure and ground state.", "r²SCAN+rVV10 can give a metal moments that are too large, or that the real one lacks, and can choose the wrong order."], "caution": "The crystal's structure or ground state is in some doubt; see the notes after the results.", "values": {"mean_charges_e": {"La": 0.78, "Y": 1.42, "Bi": -1.81}, "mean_basin_volumes_Å3": {"La": 31.6, "Y": 20.0, "Bi": 41.5}}, "structure": {"cell": {"a": 8.634, "c": 4.144}, "sites": [["La", "2a", 0, 0, 0], ["Y", "4h", 0.1501, 0.6501, 0.5], ["Bi", "4g", 0.3518, 0.8518, 0]], "relaxed_in": "r²SCAN+rVV10", "starting_structure": "a calculated one from the Alexandria database"}, "ground_state": {"method": "r²SCAN+rVV10", "program": "our DFT code", "energy_above_hull_meV_per_atom": 79, "magnetic_order": "antiferromagnetic", "kind_of_order_is_decided_in_this_method": false}, "notes_on_the_results": {"notes": ["The remaining notes are on the crystal's structure and ground state.", "The magnetic order is undecided, since the lowest states are too close to rank with confidence."]}, "run_times": {"this_property": ["Our DFT code, r²SCAN+rVV10 single point with Bader charges (20 atoms, 128 k-points, spin-polarised): 61 s on 16 vCPUs (Intel Xeon)."]}}